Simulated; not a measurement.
{"formula": "Mg2Si", "space_group": "Fm-3m", "property": "point defect", "of": {"defect": "Zn on Mg's site"}, "method": {"name": "r²SCAN supercell at one k-point, searched from several starting structures in PBEsol, corrected for its size, and set against HSE06's band edges, with the energies of the states that are stable or nearly so from a larger supercell of 108 atoms", "program": "VASP 6.6.1, with our DFT code for the band edges and the permittivity, and pydefect 0.10.1 for the correction", "known_error": "This sort of defect wasn't checked systematically, but donors' levels deeper than 0.1 eV were 0.4 eV from measured ones on average, and anion vacancies' 0.6 eV; formation energies were 0.5 eV off for Schottky and Frenkel pairs, nearly all in halides, and a like calculation of neutral oxygen vacancies was 0.8 eV off; those tests had no larger supercell."}, "notes": ["Aligned by the mean electrostatic potential, HSE06's valence-band top lies 0.18 eV below r²SCAN's, and its conduction-band bottom 0.06 eV below r²SCAN's, whose gap is 0.45 eV with the supercell's settings. Unless it is said below, a deep level stays put while those edges move, so its depth changes by that edge's shift.", "An electron that might trap itself beside it wasn't sought. Only the nearest neighbours are listed, so longer bonds may be left out."], "caution": "The crystal's structure or ground state is in some doubt; see the notes after the results.", "structure": {"cell": {"a": 6.338}, "sites": [["Mg", "8c", 0.25, 0.25, 0.25], ["Si", "4a", 0, 0, 0]], "relaxed_in": "r²SCAN", "starting_structure": "a measured one from the Crystallography Open Database"}, "values": {"host_band_gap_eV": 0.56, "stable_charges": [0], "transition_levels": [], "formation_energy_with_fermi_level_at_valence_band_top_eV": {"0": 0.46}, "formation_energy_with_fermi_level_in_mid_gap_eV": 0.46, "growth_for_these_energies": {"favours_the_defect": "most", "chemical_potentials_from_elements_at_0_K_eV": {"Zn": -0.1, "Mg": -0.3}, "in_equilibrium_with": ["elemental Si", "solid MgZn₂ from the Materials Project"]}}, "ground_state": {"method": "r²SCAN", "program": "our DFT code", "energy_above_hull_meV_per_atom": 0, "magnetic_order": "none"}, "notes_on_the_results": {"notes": ["Charges from +2 to −2 were calculated, in a supercell of 48 atoms whose images lie 11.0 Å apart. There, at one mean-value k-point, away from Γ, VASP relaxed 13 defect structures with PBEsol, and then, with r²SCAN, the best at each charge that the defect held. A relaxation stops, often at its first step in the second functional, once it is predicted to gain under 4 meV more in the first or 8 meV in the second, and that gain is counted. One that runs out of steps may have up to 50 meV left. The size correction (after Kumagai and Oba) uses a static permittivity of 19.7.", "With r²SCAN, VASP also relaxed the states that are stable or nearly so in a larger supercell, of 108 atoms whose images lie 14.2 Å apart, and corrected them likewise. That changed their energies by +0.01 eV at 0. The results include those changes, while the structures and any other state's energy are the first cell's. Counting from the valence-band top, the first cell alone gave no level in the gap.", "The defect is neutral at every Fermi level, with no level in the gap.", "At a charge of 0, it has 4 Si at 2.68 Å and 6 Mg at 3.13 Å, where Mg had 4 Si at 2.74 Å and 6 Mg at 3.17 Å.", "The remaining notes are on the crystal's structure and ground state.", "In r²SCAN, a gap as narrow as this crystal's is often half the real one, or less."]}, "run_times": {"this_property": ["Our DFT code, r²SCAN single point (3 atoms, 5×5×5 k-mesh): 4 s on 4 vCPUs (AMD EPYC).", "Our DFT code, HSE06 single point with band energies (3 atoms, 6×6×6 k-mesh, bands at 1 k-point): 7 s on 16 vCPUs (AMD EPYC).", "Our DFT code, r²SCAN single point with band energies (3 atoms, 7×7×7 k-mesh, bands at 4 k-points): 4 s on 4 vCPUs (AMD EPYC).", "Our DFT code, r²SCAN DFPT Γ-point phonons, permittivity and Born charges with their ground state (3 atoms, 6×6×6 k-mesh, 9×9×9 k-mesh for the density and further k-points of its own for the field's response): 16 s on 4 vCPUs (AMD EPYC).", "pydefect, finite-size charge corrections, 12 runs: 2 to 3 s each on 4 vCPUs (AMD EPYC), summing to 35 s.", "Its runs, timed or not, include those on the perfect crystal, and any on an element, but not those behind its hull of competing phases."]}}